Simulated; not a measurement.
{"formula": "CsSrF3", "space_group": "Pm-3m", "property": "Seebeck coefficient against doping and temperature", "of": {"carriers": "electrons"}, "method": {"name": "Boltzmann equation at a constant relaxation time, on r²SCAN's bands with spin–orbit coupling", "program": "The DFT code and BoltzTraP2 26.3.1", "known_error": "In our only tests with gaps over 1 eV in r²SCAN, on three oxides and TiCoSb, whose gaps reach 2.2 eV, it fell short of all 14 measured coefficients, typically by a third."}, "notes": ["BoltzTraP2 interpolated the bands from 94 k-points that symmetry leaves distinct, and misses further points near the edges by about 1 meV.", "Each mass is that of one parabolic band with as many electrons and the same conductivity or Seebeck coefficient.", "While one sign of carrier conducts, the coefficient depends on how the relaxation time changes with energy, and not on its length. The second set of values has scattering in proportion to the density of states, which in doped crystals missed measurements by more, nearly always falling short, and sometimes had the wrong sign.", "The highest power factor is sought among the dopings of 10¹⁷ to 10²¹ per cm³ that give the coefficient the carriers' own sign, and leave the Fermi level within 0.5 eV of the gap.", "Doping only moves the Fermi level in the static crystal's bands, which is crude at 10²¹ per cm³. Phonon drag and polarons are left out, and whether the crystal can be so doped or so heated isn't calculated.", "The remaining notes are on the crystal's structure and ground state.", "The gap of a halide in r²SCAN is typically 25 to 35% too narrow, by our tests."], "caution": "Some of these results are doubtful; see the notes after them.", "values": {"net_doping_per_cm3": [1e+18, 1e+19, 1e+20, 1e+21], "seebeck_coefficient_microvolt_per_K": {"300 K": [-396, -206, -65, null], "600 K": [-486, -291, -118, null], "900 K": [-539, -343, -160, null]}, "seebeck_coefficient_with_scattering_by_density_of_states_microvolt_per_K": {"300 K": [-347, -164, -42, null], "600 K": [-438, -244, -83, null], "900 K": [-490, -294, -117, null]}, "conductivity_over_relaxation_time_1e18_per_ohm_m_s": {"300 K": [0.059, 0.59, 5.7, null], "600 K": [0.058, 0.58, 5.6, null], "900 K": [0.056, 0.56, 5.5, null]}, "fermi_level_above_the_conduction_band_bottom_eV": {"300 K": [-0.05, 0.02, 0.16, null], "600 K": [-0.16, -0.04, 0.15, null], "900 K": [-0.29, -0.11, 0.12, null]}, "conductivity_mass_in_electron_masses": {"300 K": [0.48, 0.48, 0.5, null], "600 K": [0.49, 0.49, 0.51, null], "900 K": [0.5, 0.5, 0.52, null]}, "seebeck_mass_in_electron_masses": {"300 K": [0.47, 0.47, 0.48, null], "600 K": [0.47, 0.47, 0.48, null], "900 K": [0.48, 0.48, 0.48, null]}, "highest_power_factor_over_relaxation_time_1e10_W_per_m_K2_s": {"300 K": 2.8, "600 K": 7.9, "900 K": 14}, "doping_at_that_power_factor_per_cm3": {"300 K": 3e+19, "600 K": 8e+19, "900 K": 1e+20}, "seebeck_coefficient_at_that_power_factor_microvolt_per_K": {"300 K": -129, "600 K": -136, "900 K": -136}, "gap_of_these_bands_eV": 7.14}, "structure": {"cell": {"a": 4.763}, "sites": [["Cs", "1a", 0, 0, 0], ["Sr", "1b", 0.5, 0.5, 0.5], ["F", "3c", 0, 0.5, 0.5]], "relaxed_in": "r²SCAN", "starting_structure": "a calculated one from the Materials Project"}, "ground_state": {"method": "r²SCAN", "program": "dft", "energy_above_hull_meV_per_atom": 18, "magnetic_order": "none"}, "notes_on_the_results": {"notes": ["The bands have a gap of 7.14 eV, against a gap of 7.18 eV without spin–orbit coupling.", "Within 0.3 eV of their bottom, the conduction bands have minima at Γ (one valley).", "A null Seebeck coefficient at one doping is where the Fermi level would lie over 0.5 eV beyond the gap, which wasn't calculated."]}, "run_times": {"this_property": ["r²SCAN+SOC single point with band energies, 2 runs (5 atoms, 5×5×5 k-mesh): 10 s (bands at 8 k-points) and 15 s (bands at 28 k-points) on 4 vCPUs (Intel Xeon).", "r²SCAN+SOC single point with band energies (5 atoms, 5×5×5 k-mesh, bands at 86 k-points): 7 s on 16 vCPUs (Intel Xeon).", "BoltzTraP2, band interpolation and Boltzmann transport (5 atoms, 10 bands, 94 irreducible k-points): 6 s on 4 vCPUs (AMD EPYC).", "BoltzTraP2, band interpolation and search for valleys (5 atoms, 10 bands, 94 irreducible k-points): 3 s on 4 vCPUs (AMD EPYC).", "Together these used 4.1 vCPU-minutes."]}}